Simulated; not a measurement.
{"formula": "TlTcH2Cl8", "space_group": "C2/m", "property": "magnetic ordering temperature, exchange couplings and magnons", "method": {"name": "r²SCAN+rVV10 fit to collinear orders' energies, with a classical Monte Carlo", "program": "The DFT code and UppASD 6.0.2", "known_error": "On insulators in our tests, it came within a quarter of the measured ordering temperature for 8 of 17, and was mostly too high."}, "notes": ["The couplings are from the energies of collinear orders, with the relaxed crystal held. 10 runs were made, in cells of up to 24 atoms. The k-meshes have 32 to 40 points.", "The magnons are from linear spin-wave theory without anisotropy.", "The Curie–Weiss temperature is much rougher than an ordering temperature, and can have the wrong sign where couplings compete.", "A coupling's neighbours are the number of such pairs that an atom of its first site has, on average.", "With the same couplings, quantum spins S would have mean-field and Curie–Weiss temperatures (S + 1)/S times as large as these classical ones.", "The values leave out spin–orbit coupling.", "The remaining notes are on the crystal's structure and ground state.", "Without a U, the gap in r²SCAN+rVV10 of a compound with moments on an open d shell can be several times too narrow.", "r²SCAN+rVV10 can choose the wrong magnetic order, or give one to a crystal that really has none."], "caution": "Some of these results are doubtful; see the notes after them.", "structure": {"cell": {"a": 10.042, "b": 7.267, "c": 7.726, "beta": 94.74}, "sites": [["Tl", "2a", 0, 0, 0], ["Tc", "2c", 0, 0, 0.5], ["H", "4i", 0.2739, 0, 0.7918], ["Cl", "4i", 0.2339, 0, 0.5254], ["Cl", "4i", 0.2968, 0, 0.9643], ["Cl", "8j", -0.0007, 0.2283, 0.2849]], "relaxed_in": "r²SCAN+rVV10", "starting_structure": "a calculated one from the Alexandria database"}, "values": {"neel_temperature_K": 77, "mean_field_temperature_K": 180, "curie_weiss_temperature_K": 138, "model_keeps_the_order": true, "magnon_bandwidth_meV": 88, "fastest_magnon_speed_km_per_s": 18, "slowest_magnon_speed_km_per_s": 3.0, "mean_spins_with_what_they_induce_μB": {"Tc": 2.0}, "chief_couplings": [{"pair": "Tc–Tc", "distance_Å": 6.2, "neighbours": 4, "spins": "opposed", "J_meV": -1.4}, {"pair": "Tc–Tc", "distance_Å": 7.73, "neighbours": 2, "spins": "parallel", "J_meV": 20.6}]}, "ground_state": {"method": "r²SCAN+rVV10", "program": "dft", "energy_above_hull_meV_per_atom": 35, "magnetic_order": "antiferromagnetic"}, "notes_on_the_results": {"notes": ["They are fitted to E = −Σ J e·e over pairs of unit vectors, so a positive J favours parallel spins. There are 3 couplings, out to 7.7 Å, which take in those of longer bonds. Of the couplings, 1 is too small to tell from none, and taken as none. The fit misses the energies by 1.1 meV per spin, where those energies span 46 meV per spin. So large a misfit could hide weak couplings that matter, so the results are rough.", "All of one atom's couplings add up to: Tc +46.6 meV. In such a sum each counts as positive where it favours this order. In the model, parallel spins lie 5.5 meV per spin above this order, with the structure held.", "In the model this order is stable against every small turn, so no spiral, canting or other order lies lower."]}, "run_times": {"this_property": ["r²SCAN+rVV10 single point, 10 runs (24 atoms, spin-polarised): from 7 s to 28 s (both of those: 36 k-points) on 16 vCPUs, summing to 2.5 min.", "UppASD, classical Heisenberg Monte Carlo temperature scan with the model's ground state and spin waves (2 spins and 6 couplings per cell, supercells of some thousands of spins): 12 s on 16 vCPUs (Intel Xeon).", "Together these used 44 vCPU-minutes."]}}